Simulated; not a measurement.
{"formula": "Pr2Mn3Sb4S12", "space_group": "P-1", "property": "lattice thermal conductivity", "of": {"temperature_K": 300}, "method": {"name": "harmonic phonons by finite displacements in r²SCAN", "program": "Our DFT code for the forces and phonopy 4.13 for the interpolation, with our own scripts for the force constants and sums", "known_error": "In our tests of r²SCAN, 11 of 136 crystals with a measured structure had an imaginary mode, and in 7 crystals whose lowest mode was at 20i to 73i cm⁻¹, VASP's lay within 9 cm⁻¹ of it."}, "notes": ["Wavevectors q are in the reciprocal axes of the conventional cell.", "Our tests of these vibrations against measurement had no crystal with a partly filled 4f shell in the core.", "The values leave out spin–orbit coupling.", "The remaining notes are on the crystal's structure and ground state.", "Pr is calculated as trivalent, with its 4f electrons held in the core, so their moment and levels are left out. Its PAW file is pslibrary's, regenerated with an added f projector that was set by agreement with VASP.", "The ground state's values with spin–orbit coupling are our DFT code's without it, plus the changes that VASP finds in r²SCAN, since our DFT code can't add it with our PAW files that hold 4f electrons in the core.", "r²SCAN can choose the wrong magnetic order, or give one to a crystal that really has none."], "caution": "The crystal's structure or ground state is in some doubt; see the notes after the results.", "structure": {"cell": {"a": 3.925, "b": 10.238, "c": 12.189, "alpha": 93.56, "beta": 98.19, "gamma": 100.91}, "sites": [["Pr", "2i", 0.1187, 0.3441, 0.861], ["Mn", "1a", 0, 0, 0], ["Mn", "2i", 0.2297, 0.9952, 0.3831], ["Sb", "2i", 0.2702, 0.7378, 0.8199], ["Sb", "2i", 0.4735, 0.6653, 0.4494], ["S", "2i", 0.0953, 0.4722, 0.6493], ["S", "2i", 0.136, 0.0842, 0.1967], ["S", "2i", 0.1847, 0.8629, 0.5442], ["S", "2i", 0.2633, 0.439, 0.1038], ["S", "2i", 0.4139, 0.8223, 0.0224], ["S", "2i", 0.4864, 0.195, 0.709]], "relaxed_in": "r²SCAN", "starting_structure": "a measured one from the Crystallography Open Database"}, "values": {"conductivity_W_per_m_K": null}, "ground_state": {"method": "r²SCAN", "program": "our DFT code", "energy_above_hull_meV_per_atom": 9, "magnetic_order_without_4f_moments": "antiferromagnetic"}, "notes_on_the_results": {"notes": ["No conductivity was calculated, since the Boltzmann equation needs every phonon to be real.", "There are imaginary modes at 4 of the 8 wavevectors that were calculated. The lowest calculated mode is 30i cm⁻¹ at q = (1/2, 1/2, 0). It has 86% of its kinetic energy on Sb, and moves the atoms mostly along b. Sb moves furthest. So the crystal would distort at 0 K, unless zero-point motion prevents it. Heat can make such a structure stable, which harmonic phonons can't show.", "The remaining notes are on the crystal's structure and ground state.", "The crystal's relaxation began in space group C2/m with 21 atoms in the primitive cell, and didn't keep that symmetry.", "Without a U, the gap in r²SCAN of a compound with moments on an open d shell can be several times too narrow."]}, "run_times": {"this_property": ["Our DFT code, r²SCAN single point, 308 runs (spin-polarised): from 24 s (42 atoms, 32 k-points) to 5.6 min (84 atoms, 16 k-points) on 16 vCPUs, summing to 7.2 h.", "Our DFT code, PBEsol+U single point, 2 runs (42 atoms, spin-polarised): 76 s (12 k-points) and 1.8 min (48 k-points) on 16 vCPUs (Intel Xeon).", "Our DFT code, PBEsol+U relaxation (42 atoms, 12 k-points, spin-polarised, 14 steps): 5.7 min on 16 vCPUs (Intel Xeon).", "Our DFT code, PBEsol+U single point with band energies, 3 runs (42 atoms, 48 k-points, spin-polarised): from 1.8 min (bands at 44 k-points) to 1.9 min (bands at 68 k-points) on 16 vCPUs, summing to 5.5 min.", "Our DFT code, PBEsol+U DFPT permittivity and Born charges with their ground state (42 atoms, 24 k-points, spin-polarised): 28 min on 32 vCPUs (Intel Xeon).", "phonopy, phonon spectrum and thermal properties from given force constants (21 atoms): 27 s on 4 vCPUs (Intel Xeon).", "phonopy, phonon density of states from given force constants (21 atoms): 6 s on 4 vCPUs (Intel Xeon).", "Together these used 133 vCPU-hours."]}}